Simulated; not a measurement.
{"formula": "CoPt3Bi8", "space_group": "P2/m", "property": "orbital make-up of the electronic states", "method": {"name": "r²SCAN+rVV10, with Löwdin's projections of the states", "program": "our DFT code", "known_error": "In our tests on 61 crystals, our DFT code and VASP agreed within 0.05 eV on a centre and 1 point on a share nine times in ten, but another choice of orbitals often changes a share by 10 to 60% of itself, and typically moves a centre by 0.1 eV, or by 0.3 for an early metal's d and 0.7 for a metal's p."}, "notes": ["Our DFT code projects the states on free atoms' orbitals, made orthogonal by Löwdin's method, and our own script averages over energy, so counts and shares are approximate.", "A shell's centre is the mean energy of the middle 80% of its filled states, over all its element's atoms, and its marks are the means around their 10% and 90% points. Its count includes its share of the bonds, so a formally empty shell has one too.", "Energies are from the Fermi level, and states are counted down to −12 eV, or −17 for Bi 6s and Bi 6p. A shell may have gaps between its marks, so its centre is a mean and needn't be a level. Weight in a distant band can pull a mark far out, and the centre too.", "Densities of states are of both spins, and are converged to about 5%, except beside narrow peaks and in dips. Those at the Fermi level are averaged over about 0.1 eV, so beside a steep edge they take in its tail.", "The rest of the states lies in shells that aren't named, such as most elements' outer s, or in no orbital, as between the atoms. Most metals' empty p shells aren't projected on, so their neighbours' counts and shares take in part of that weight.", "These states are calculated without spin–orbit coupling, which would split Bi 6p and Pt 5d.", "The remaining notes are on the crystal's structure and ground state.", "r²SCAN puts the magnetic metals Cr, Fe and Co too low in energy beside many of their compounds, so one that has been made can seem unstable, most of all where that element is among its competing phases."], "structure": {"cell": {"a": 5.605, "b": 4.049, "c": 13.453, "beta": 90.16}, "sites": [["Co", "1a", 0, 0, 0], ["Pt", "1c", 0, 0, 0.5], ["Pt", "2n", 0.4996, 0.5, 0.7547], ["Bi", "2m", 0.2071, 0, 0.686], ["Bi", "2m", 0.2126, 0, 0.1698], ["Bi", "2n", 0.2691, 0.5, 0.9371], ["Bi", "2n", 0.2884, 0.5, 0.4294]], "relaxed_in": "r²SCAN+rVV10", "starting_structure": "a calculated one, made by putting other elements into a structure from the Materials Project or the Crystallography Open Database and relaxing it with the learned potential PET-OMat"}, "values": {"filled_shells": {"Co 3d": {"electrons_per_atom": 8.0, "centre_eV": -1.47, "lower_mark_eV": -2.7, "upper_mark_eV": -0.7}, "Pt 5d": {"electrons_per_atom": 9.0, "centre_eV": -3.74, "lower_mark_eV": -5.1, "upper_mark_eV": -2.3}, "Bi 6s": {"electrons_per_atom": 1.8, "centre_eV": -11.14, "lower_mark_eV": -12.6, "upper_mark_eV": -6.4}, "Bi 6p": {"electrons_per_atom": 3.2, "centre_eV": -3.14, "lower_mark_eV": -6.5, "upper_mark_eV": -0.8}}, "states_at_the_fermi_level_per_eV_per_atom": 0.32, "mean_states_per_eV_per_atom_in_ranges_from_the_fermi_level": {"−1.5 to 0 eV": 0.67, "−0.3 to 0 eV": 0.32, "0 to 0.3 eV": 0.39, "0 to 1.5 eV": 0.43}, "shares_at_the_fermi_level_percent": {"Bi 6p": 62, "Co 3d": 13, "Pt 5d": 12, "Bi 6s": 7, "the rest": 5}, "states_at_the_fermi_level_per_eV_per_atom_of_its_element": {"Co 3d": 0.49, "Pt 5d": 0.16, "Bi 6s": 0.033, "Bi 6p": 0.29}}, "ground_state": {"method": "r²SCAN+rVV10", "program": "our DFT code", "energy_above_hull_meV_per_atom": 50, "magnetic_order": "none"}, "notes_on_the_results": {"notes": ["Within 1.5 eV of the Fermi level the density of states, per eV and atom and averaged over about 0.1 eV, is highest (1.11) at −1.10 eV. Within 1.5 eV of the Fermi level it is lowest (0.31) at −0.10 eV."]}, "run_times": {"this_property": ["Our DFT code, r²SCAN+rVV10 single point with density of states (12 atoms, 189 k-points, 960-point k-mesh for the density of states): 71 s on 16 vCPUs (AMD EPYC)."]}}